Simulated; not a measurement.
{"formula": "FrNa2F3", "space_group": "I4/mmm", "property": "relaxed structure and formation energy", "method": {"name": "r²SCAN", "program": "dft", "known_error": "On oxides and halides in our tests, it missed measured formation enthalpies by 0.07 eV per atom and volumes by 1% on average."}, "notes": ["A learned potential took the relaxation's first steps, and DFT finished it. No distortion of lower symmetry was looked for, except any that an order of spins or orbitals brings, so the crystal may be unstable against one.", "The values with spin–orbit coupling rest on a further run, with no atom moved. All the others leave it out.", "The hull is built from a list of measured and predicted phases of these elements, in the same method. Most of those were relaxed by a learned potential and then loosely by DFT, which in a few left the potential's cell as it was.", "A label such as F1 counts that element's sites, in the structure's order.", "The formation energy is relative to bcc Fr (a calculated form, as the solid has never been made), bcc Na and F₂ molecules.", "Our list of phases has no other structure of this formula, so none was compared.", "Nearly all the compounds of Fr from which the hull is built are copies of like elements' compounds, so a missing competing phase is likelier than usual.", "Francium has no stable isotope, so this crystal is radioactive.", "The gap of a halide in r²SCAN is typically 25 to 35% too narrow, by our tests.", "With spin–orbit coupling a gap in r²SCAN is usually too narrow, so it needn't be nearer the real one than the gap without."], "structure": {"cell": {"a": 4.334, "c": 11.349}, "sites": [["Fr", "2a", 0, 0, 0], ["Na", "4e", 0, 0, 0.3058], ["F", "2b", 0, 0, 0.5], ["F", "4d", 0, 0.5, 0.25]], "relaxed_in": "r²SCAN", "before_relaxation": {"source": "a guess, made by putting other elements into another crystal's structure, with its cell estimated from like compounds, by learned potentials and a fit to DFT's volumes", "space_group": "I4/mmm", "cell": {"a": 4.327, "c": 11.548}, "sites": [["Fr", "2a", 0, 0, 0], ["Na", "4e", 0, 0, 0.3074], ["F", "2b", 0, 0, 0.5], ["F", "4d", 0, 0.5, 0.25]]}}, "values": {"formation_energy_eV_per_atom": -2.857, "energy_above_hull_meV_per_atom": 31, "band_gap_eV": 6.2, "gap_is_direct": false, "least_direct_gap_eV": 6.35, "density_g_per_cm3": 5.08, "volume_Å3_per_atom": 17.76, "magnetic_order": "none", "formation_energy_with_spin_orbit_eV_per_atom": -2.857, "band_gap_with_spin_orbit_eV": 5.95, "least_direct_gap_with_spin_orbit_eV": 6.16, "dimensions_of_bonding": 3, "is_polar": false, "nearest_neighbours_Å": {"Na–F": 2.2, "Fr–F": 3.06}, "neighbours": {"Fr": "12 F (4 at 3.06 and 8 at 3.57 Å) and 2 Na at 3.47 Å [distorted FrF₁₂ cuboctahedron]", "Na": "5 F (1 at 2.20 and 4 at 2.26 Å) [NaF₅ square pyramid]", "F1": "2 Na at 2.20 Å (180° apart) and 4 Fr at 3.06 Å", "F2": "4 Na at 2.26 Å and 4 Fr at 3.57 Å"}, "shortest_distances_of_other_pairs_Å": {"Na–Na": 3.32}, "lowest_mixture_of_other_formulas": [{"formula": "NaF", "space_group": "Fm-3m", "share_of_atoms": 0.667, "formation_energy_eV_per_atom": -2.951, "structure_is_from": "the Materials Project"}, {"formula": "FrF", "space_group": "Fm-3m", "share_of_atoms": 0.333, "formation_energy_eV_per_atom": -2.761, "structure_is_by_analogy": true}], "energy_above_that_mixture_meV_per_atom": 31}, "notes_on_the_results": {"notes": ["Through its 5 F, Na shares edges with 4 Na, and corners with 5 Na (Na–F–Na 147 to 180°). That count leaves out Fr.", "The relaxed crystal is itself among the listed phases, one built by analogy with a form of CsNa₂F₃.", "No moments survive from a start with parallel spins.", "The band gap is indirect, from the zone-boundary point k = (0.5, 0.5, 0) to Γ. The least direct gap lies at Γ. Here k is in the reciprocal axes of the conventional cell."]}, "run_times": {"relaxation_and_ground_state": ["The learned potential PET-MAD, first guess at the structure, which DFT may not use (6 atoms): 13 s on 4 vCPUs (AMD EPYC).", "r²SCAN single point, 3 runs (6 atoms): from 5 s (75 k-points) to 16 s (100 k-points, spin-polarised) on 4 vCPUs (Intel Xeon), summing to 31 s.", "r²SCAN relaxation (6 atoms, 100 k-points, 5 steps): 18 s on 4 vCPUs (Intel Xeon).", "r²SCAN single point with band energies, 3 runs (6 atoms, 100 k-points): from 6 s (bands at 14 k-points) to 8 s (bands at 60 k-points) on 4 vCPUs (Intel Xeon), summing to 20 s.", "r²SCAN+SOC single point with band energies (6 atoms, 75 k-points, bands at 10 k-points): 23 s on 4 vCPUs (Intel Xeon).", "r²SCAN+SOC single point with band energies (6 atoms, 75 k-points, with a search for the band edges over many further k-points): 20 s on 16 vCPUs (Intel Xeon).", "Together these used 12 vCPU-minutes."]}}